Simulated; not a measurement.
{"material": "amorphous Si₉₅Y₅ oxynitride with 70% N", "family": "silicate glasses and oxynitrides", "design": {"base": "Si", "second": "Y", "second_percent": 5, "third": null, "third_percent": 0, "fourth": null, "fourth_percent": 0, "nitrogen": 70}, "nominal_atomic_percent": {"N": 41.58, "O": 17.82, "Si": 38.57, "Y": 2.03}, "method": "One cell of this glass, which learned potentials quenched from the melt and DFT then relaxed. One cell's values scatter about the glass's. Springs kept the hot anions from pairing. So fast a quench leaves more disorder than a real glass has, and the composition may really crystallise or unmix. VASP then calculated the cells in r²SCAN+rVV10 at one k-point, without spin. A cell counts as relaxed if no force is over 0.15 eV/Å. A learned potential proposes how the ions follow a strain or a field, and directions in which it slides are pinned. That can leave one cell's modulus a fifth too high. The moduli are Voigt's averages, an upper bound. Neighbours are counted within 1.32 times the cation's usual distance to its three nearest anions, and their means are over the cations. The mean bond length averages each kind of bond's median. The formation energy is from the elements' crystals and molecules, whose runs had their own cutoff and k-meshes, with no correction. The electrons' responses are plain r²SCAN's. The spectrum is of independent electrons on a finer mesh, with the empty bands raised by HSE06's shift. Tauc's line is fitted where α is 30,000 to 200,000 per cm, and no gap is given where it ends well below the cells' lowest transitions. The index is at 633 nm, from ε∞ in a finite field, with that spectrum's dispersion.", "check_against_measurements": {"summary": "Against measurements on dense films and bulk glasses of oxides and oxynitrides, this method's mean error, and its root-mean-square error in a change, were: density 1% low and 5% (45 cases); Young's modulus 18% low and 21% (29 cases); index 1% high and 3% (34 cases); dielectric constant κ 3% low and 37% (76 cases); Tauc gap 13% low and 23% (31 cases, and 1 with no value). Over amorphous materials of all sorts, they were 1% high and 2% for 50 bond lengths, and 1% high and 13% for 53 coordination numbers. No formation energy or thermal conductivity was compared.", "properties": {"density": {"bar": "met", "least_change_taken_as_resolved": "12%"}, "Young's modulus": {"bar": "missed, with an error in a change of 21% (23% among films), against a bar of 11% and 64% for predicting no change", "least_change_taken_as_resolved": "26%"}, "refractive index": {"bar": "missed, with an error in a change of 4.1% among films, against a bar of 3.5% and 19% for predicting no change", "least_change_taken_as_resolved": "7%"}, "dielectric constant κ": {"bar": "missed, with an error in a change of 37% (45% among films), against a bar of 15% and 90% for predicting no change", "least_change_taken_as_resolved": "45%"}, "Tauc gap": {"bar": "missed, with an error in a change of 23%, against a bar of 9% and 39% for predicting no change", "least_change_taken_as_resolved": "26%"}, "mean bond length": {"bar": "missed, with an error in a change of 2.7% among films, against a bar of 2% and 22% for predicting no change", "least_change_taken_as_resolved": "4%"}, "mean coordination number": {"bar": "missed, with an error in a change of 13% (15% among films), against a bar of 10% and 69% for predicting no change", "least_change_taken_as_resolved": "17%"}}}, "atoms_in_the_cell": {"N": 42, "O": 18, "Si": 39, "Y": 2}, "density_g_per_cm3": 3.052, "youngs_modulus_gpa": 216.146, "mean_coordination": 4.098, "mean_bond_length_angstrom": 1.761, "formation_energy_ev_per_atom": -1.626, "bulk_modulus_gpa": 149.633, "shear_modulus_gpa": 85.823, "failures": [], "structure_from_the_learned_potential": {"cubic_cell_side_angstrom": 10.543, "positions_angstrom": {"N": [[6.7, 0.068, 1.293], [3.328, 0.91, 2.939], [4.385, 6.555, 9.327], [8.801, 4.103, 6.429], [3.626, 6.976, 2.723], [8.638, 4.81, 3.768], [5.345, 8.729, 10.181], [2.139, 8.279, 4.191], [7.185, 1.43, 6.644], [1.513, 7.506, 9.316], [4.294, 0.657, 9.966], [1.894, 0.269, 5.713], [9.885, 1.478, 10.521], [8.537, 9.743, 3.374], [9.603, 0.906, 8.084], [4.631, 7.115, 5.412], [1.281, 5.038, 0.009], [5.611, 4.538, 10.303], [3.479, 8.954, 8.114], [9.837, 6.462, 0.11], [10.024, 3.81, 1.637], [2.888, 1.316, 8.01], [3.369, 3.648, 9.508], [1.533, 10.208, 9.714], [7.838, 5.281, 8.891], [9.984, 9.188, 10.474], [3.52, 4.383, 1.66], [8.452, 9.414, 6.55], [6.114, 8.112, 7.441], [0.293, 1.113, 2.654], [7.685, 7.916, 1.231], [0.551, 6.211, 2.684], [4.465, 1.394, 5.592], [6.853, 10.519, 8.895], [9.604, 7.079, 5.114], [3.502, 4.888, 4.679], [0.723, 5.169, 5.271], [9.43, 1.262, 5.183], [1.056, 8.169, 6.653], [10.403, 5.938, 7.853], [6.107, 1.041, 3.849], [1.77, 2.428, 1.072]], "O": [[4.671, 4.813, 7.3], [8.209, 8.097, 9.032], [6.52, 3.454, 4.981], [1.639, 3.128, 3.661], [8.023, 2.292, 2.527], [7.615, 4.391, 1.086], [6.883, 5.85, 5.871], [4.644, 9.399, 4.098], [2.216, 3.009, 6.137], [7.628, 2.57, 9.356], [5.631, 2.479, 1.508], [2.706, 6.337, 7.102], [7.123, 8.103, 4.769], [9.977, 3.534, 8.625], [5.578, 5.078, 2.598], [1.666, 8.349, 1.387], [10.42, 9.487, 4.625], [5.379, 2.445, 8.304]], "Si": [[10.398, 0.089, 9.613], [8.848, 7.872, 10.514], [3.04, 10.421, 8.941], [3.965, 5.316, 3.055], [2.029, 4.084, 4.874], [4.446, 0.505, 4.045], [6.11, 1.914, 5.335], [2.429, 3.848, 0.403], [5.772, 10.318, 10.306], [3.836, 8.022, 4.185], [1.354, 9.306, 5.37], [1.846, 7.444, 2.715], [3.927, 5.741, 6.161], [9.836, 0.342, 3.818], [4.471, 4.942, 8.971], [0.261, 6.647, 6.318], [0.098, 2.211, 1.31], [6.69, 1.528, 8.236], [2.256, 7.796, 7.81], [6.251, 7.343, 5.897], [8.503, 3.84, 2.36], [10.09, 5.777, 4.083], [8.685, 0.551, 6.516], [7.446, 9.044, 7.969], [1.995, 1.768, 2.704], [4.862, 8.044, 8.702], [7.682, 4.564, 5.286], [0.098, 5.377, 1.205], [9.256, 2.205, 9.172], [9.063, 4.844, 7.897], [7.255, 4.317, 10.021], [0.519, 6.154, 9.44], [2.922, 1.404, 6.31], [7.67, 9.381, 1.993], [5.166, 3.993, 1.344], [6.612, 1.472, 2.328], [3.964, 2.114, 9.051], [8.704, 8.623, 4.913], [1.113, 8.709, 10.455]], "Y": [[5.496, 6.928, 0.79], [0.002, 2.697, 6.418]]}}, "structure_relaxed_by_dft": {"cubic_cell_side_angstrom": 10.535, "positions_angstrom": {"N": [[6.709, 0.07, 1.288], [3.349, 0.931, 2.938], [4.381, 6.549, 9.313], [8.787, 4.104, 6.422], [3.617, 6.97, 2.713], [8.619, 4.812, 3.761], [5.348, 8.72, 10.168], [2.136, 8.283, 4.185], [7.19, 1.441, 6.64], [1.516, 7.498, 9.317], [4.294, 0.655, 9.955], [1.888, 0.278, 5.691], [9.869, 1.476, 10.521], [8.544, 9.738, 3.373], [9.596, 0.904, 8.089], [4.622, 7.113, 5.401], [1.278, 5.03, 0.018], [5.605, 4.531, 10.294], [3.476, 8.954, 8.104], [9.832, 6.464, 0.11], [10.017, 3.81, 1.641], [2.876, 1.315, 8.006], [3.358, 3.647, 9.5], [1.522, 10.195, 9.696], [7.824, 5.29, 8.883], [9.968, 9.184, 10.48], [3.522, 4.375, 1.651], [8.443, 9.413, 6.545], [6.106, 8.108, 7.428], [0.299, 1.106, 2.652], [7.672, 7.909, 1.233], [0.548, 6.209, 2.687], [4.471, 1.381, 5.598], [6.847, 10.515, 8.881], [9.602, 7.072, 5.111], [3.504, 4.878, 4.671], [0.715, 5.148, 5.269], [9.446, 1.27, 5.186], [1.056, 8.16, 6.648], [10.4, 5.93, 7.851], [6.113, 1.038, 3.851], [1.763, 2.422, 1.07]], "O": [[4.671, 4.805, 7.294], [8.201, 8.096, 9.024], [6.505, 3.456, 4.97], [1.637, 3.12, 3.658], [8.03, 2.282, 2.527], [7.607, 4.379, 1.084], [6.872, 5.851, 5.861], [4.65, 9.385, 4.078], [2.231, 3.009, 6.138], [7.616, 2.572, 9.357], [5.634, 2.474, 1.514], [2.706, 6.331, 7.094], [7.121, 8.104, 4.751], [9.964, 3.534, 8.612], [5.58, 5.074, 2.598], [1.653, 8.348, 1.393], [10.409, 9.479, 4.637], [5.371, 2.451, 8.305]], "Si": [[10.382, 0.087, 9.611], [8.834, 7.866, 10.508], [3.035, 10.412, 8.935], [3.959, 5.308, 3.046], [2.034, 4.077, 4.869], [4.456, 0.5, 4.044], [6.113, 1.911, 5.335], [2.424, 3.841, 0.405], [5.774, 10.308, 10.296], [3.83, 8.014, 4.173], [1.353, 9.297, 5.374], [1.835, 7.439, 2.717], [3.929, 5.735, 6.155], [9.838, 0.345, 3.823], [4.468, 4.934, 8.965], [0.263, 6.636, 6.316], [0.092, 2.209, 1.315], [6.679, 1.53, 8.224], [2.253, 7.791, 7.808], [6.242, 7.347, 5.883], [8.497, 3.836, 2.358], [10.078, 5.767, 4.083], [8.688, 0.554, 6.514], [7.434, 9.04, 7.96], [2.0, 1.762, 2.698], [4.858, 8.041, 8.691], [7.67, 4.566, 5.276], [0.092, 5.376, 1.207], [9.249, 2.206, 9.171], [9.045, 4.852, 7.888], [7.246, 4.321, 10.009], [0.523, 6.145, 9.438], [2.923, 1.398, 6.31], [7.682, 9.376, 1.99], [5.169, 3.986, 1.34], [6.616, 1.464, 2.329], [3.954, 2.112, 9.047], [8.705, 8.62, 4.917], [1.105, 8.699, 10.449]], "Y": [[5.485, 6.921, 0.791], [0.011, 2.721, 6.413]]}}, "run_times": ["melt and quench on the learned potential PET-MAD-S 1.6 (with VASP's single points, to correct its pressure), 6 runs (101 atoms): 5,508 to 5,727 s each on 4 vCPUs (AMD EPYC).", "r²SCAN+rVV10 relaxation in VASP, 6 runs (101 atoms): 173 to 13,468 s each on 16 vCPUs (AMD EPYC, Intel Xeon).", "r²SCAN response to a field in VASP, 4 runs (101 atoms): 782 to 1,420 s each on 16 vCPUs (AMD EPYC).", "r²SCAN+rVV10 force constants in VASP, 4 runs (101 atoms): 385 to 915 s each on 16 vCPUs (AMD EPYC, Intel Xeon).", "r²SCAN+rVV10 elastic constants in VASP, 5 runs (101 atoms): 467 to 967 s each on 16 vCPUs (AMD EPYC, Intel Xeon).", "HSE06 levels in VASP, 4 runs (101 atoms): 80 to 133 s each on 16 vCPUs (AMD EPYC).", "r²SCAN optical spectrum in VASP, 4 runs (101 atoms): 314 to 758 s each on 16 vCPUs (AMD EPYC, Intel Xeon)."]}